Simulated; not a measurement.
{"formula": "Rb2MnCl4F2", "space_group": "I4/mmm", "property": "refractive index and optical absorption", "method": {"name": "r²SCAN+U+rVV10 by independent particles, moved to HSE06's gap, without excitons, local fields, phonons or spin–orbit coupling", "program": "dft", "known_error": "We have no test on magnets, and in our tests on 54 other crystals with direct gaps over 1.2 eV, it missed the refractive index measured below the gap by 3% on average."}, "notes": ["In a magnet one shift for all transitions is crude, and those within an ion's own shell, which colour many such crystals, are missing.", "The onsets share the error of HSE06's gap. In our tests on 44 magnetic insulators of 3d metals, HSE06 missed the measured gap, mostly an edge of absorption, by 0.7 eV on average, and was usually too wide.", "The remaining notes are on the crystal's structure and ground state.", "In our tests on five chlorides and bromides, the gap in r²SCAN with a U was up to 1.5 eV too narrow. We have tested no fluoride, whose gap may be several eV too narrow.", "r²SCAN+U+rVV10 can choose the wrong magnetic order, or give one to a crystal that really has none."], "caution": "Some of these results are doubtful; see the notes after them.", "values": {"refractive_index_at_long_wavelengths": 1.84, "electronic_permittivity": 3.39, "refractive_index_at_589_nm": 1.99, "refractive_index_at_589_nm_by_polarisation": {"across c": 2.12, "along c": 1.69}, "birefringence_at_long_wavelengths": 0.257, "birefringence_at_589_nm": 0.425, "abbe_number": null, "onset_of_direct_absorption_at_1_per_μm_eV": 2.38, "onset_above_band_gap_eV": 0.18, "onset_of_direct_absorption_at_10_per_μm_eV": 2.78, "direct_absorption_at_589_nm_per_μm": 0, "efficiency_of_an_ideal_solar_cell_0.5_μm_thick_by_direct_absorption_percent": 13.8}, "structure": {"cell": {"a": 6.729, "c": 9.429}, "sites": [["Rb", "4d", 0, 0.5, 0.25], ["Mn", "2a", 0, 0, 0], ["Cl", "8h", 0.2409, 0.2409, 0], ["F", "4e", 0, 0, 0.1915]], "relaxed_in": "r²SCAN+U+rVV10 (U = 1.7 eV on Mn)", "starting_structure": "a calculated one, made by putting other elements into a structure from the Materials Project or the Crystallography Open Database and relaxing it with the learned potential PET-OMat"}, "ground_state": {"method": "r²SCAN+U+rVV10", "program": "dft", "energy_above_hull_meV_per_atom": 38, "magnetic_order": "antiferromagnetic"}, "notes_on_the_results": {"notes": ["Every transition is moved up by 0.90 eV, which makes the least direct gap 2.20 eV, as in HSE06. That is also its band gap, to within 0.02 eV.", "The transition across r²SCAN+U+rVV10's least direct gap is forbidden or nearly so: its Kane energy 2|p|²/m is under 0.01 eV. No transition at that point up to 3.0 eV higher has a mean Kane energy of 1 eV.", "Some polarisation reaches 1 per μm at 2.32 eV, and at 4.03 eV all of them do, a spread of 1.71 eV. By axis, it is first reached at 2.32 eV across c and 4.03 eV along c.", "Up to 9 eV, the mean ε₂, smoothed by 0.1 eV, has 7 peaks, of which the lowest in energy and the most prominent are 2.2 at 2.9 eV, 3.0 at 3.9 eV, 2.7 at 5.7 eV and 2.6 at 6.5 eV.", "The mean index rises by 0.1939 from 656 to 486 nm, for an Abbe number of 5.1, which doesn't count, since the crystal absorbs at or near those wavelengths.", "Sunlight (AM1.5G) offers 10.7 mA/cm² above the band gap of 2.19 eV, of which a film 500 nm thick on a mirror, with no reflection at its front, absorbs 8.0. With only the radiative loss of a perfect absorber with that gap, a film's efficiency would be 13.8%.", "The order of its spins splits polarisations that the given structure makes alike, so the spread of the onsets is unsure, and the birefringence may owe something to that order."]}, "run_times": {"this_property": ["HSE06 single point with band energies (18 atoms, 3×3×3 k-mesh, bands at 5 k-points, spin-polarised): 49 s on 16 vCPUs (Intel Xeon).", "r²SCAN+U+rVV10 single point with independent-particle optics (18 atoms, 96 k-points, 24-point k-mesh for the optics, 164 bands, k·p interpolation between the k-points, spin-polarised): 62 s on 16 vCPUs (Intel Xeon).", "r²SCAN+U+rVV10 single point with independent-particle optics (18 atoms, 96 k-points, 1 k-point for the optics, 37 empty bands, spin-polarised): 40 s on 16 vCPUs (Intel Xeon).", "Together these used 40 vCPU-minutes."]}}